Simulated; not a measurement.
{"formula": "FePt6Ga", "space_group": "P4/mmm", "property": "magnetic moments under pressure", "method": {"name": "r²SCAN, from cells of slightly less and more volume with the shape and atoms relaxed, at 0 K", "program": "dft", "known_error": "In our tests of r²SCAN on three strongly magnetic metals, the net moment's fall with pressure was within 12% of the measured one in two of them, but three times too small in YFe₂, and in 29 crystals whose d ln m/d ln V was 1 or more, another meta-GGA found no magnetic order in half, and typically differed by a factor of two in the rest."}, "notes": ["The values leave out spin–orbit coupling.", "The remaining notes are on the crystal's structure and ground state.", "r²SCAN puts the magnetic metals Cr, Fe and Co too low in energy beside many of their compounds, so one that has been made can seem unstable, most of all where that element is among its competing phases.", "r²SCAN can give a metal moments that are too large, or that the real one lacks, and can choose the wrong order."], "values": {"log_moment_slope_with_log_volume": 0.27, "hydrostatic_bulk_modulus_GPa": 244}, "structure": {"cell": {"a": 3.892, "c": 7.816}, "sites": [["Fe", "1a", 0, 0, 0], ["Pt", "1c", 0.5, 0.5, 0], ["Pt", "1d", 0.5, 0.5, 0.5], ["Pt", "4i", 0, 0.5, 0.2472], ["Ga", "1b", 0, 0, 0.5]], "relaxed_in": "r²SCAN", "starting_structure": "a calculated one from the Alexandria database"}, "ground_state": {"method": "r²SCAN", "program": "dft", "energy_above_hull_meV_per_atom": 9, "magnetic_order": "antiferromagnetic"}, "notes_on_the_results": {"notes": ["With 2% less and more volume (steps of 0.02 in ln V), and the shape and atoms relaxed, in the same magnetic order, the pressure changes by +5.13 and −4.62 GPa, which is a bulk modulus of 244 GPa. Each 1% of volume changes a by 0.34% and c by 0.33%.", "The integral of the spin density's size, which is 0.53 μB per atom, changes by −0.55% when squeezed and by +0.53% when stretched, so d ln m/d ln V is 0.27."]}, "run_times": {"this_property": ["r²SCAN relaxation in a fixed cell, 6 runs (16 atoms, 400 k-points, spin-polarised): from 34 s (1 step) to 3.5 min (3 steps) on 16 vCPUs (Intel Xeon), summing to 9.9 min."]}}